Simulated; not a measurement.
{"material": "amorphous Ge₀.₉Zr₀.₁O₂ on monolayer WSe₂", "family": "amorphous insulators on monolayer channels", "design": {"channel": "WSe2", "host": "Ge", "guest": "Zr", "share": 0.1, "nitrogen": 0}, "what": "one periodic stack of amorphous Ge₀.₉Zr₀.₁O₂ and monolayer WSe₂, with two interfaces", "formula": "W12Zr4Ge40H8O92Se24", "method": "A stack is periodic, with one perfect trigonal prismatic sheet of 12 formula units between the two faces of a film of the insulator. The film was melted and quenched alone by the learned potential PET-MAD, with every mass set to 25 u, and four hydrogens on each face, which extra anions balance (two H₂O in an oxide). Restraints kept it within 21 Å, the anions apart, and each hydrogen on an anion near its face. That potential, with D3's dispersion, laid the sheet on the film and set the stack's height. Then r²SCAN+rVV10 relaxed its atoms for up to about eight steps at Γ, and r²SCAN at one other k-point lined up the sheet and the film's middle by the potentials at their atoms. The insulator's edges are medians over 6 cells of the glass alone, which PET-MAD quenched and r²SCAN relaxed. They are from PBE0 with 1/ε∞ of exact exchange, in one snapshot of PET-MAD's zero-point and 300 K vibrations. The sheet is cut from the 2H crystal, as r²SCAN+rVV10 relaxes that. Its edges are the free sheet's in HSE06, each moved as spin–orbit coupling moves r²SCAN's. The code is our DFT code, but for the crystal, the spin–orbit shifts and the glass's ε∞, which are VASP's.", "check_against_measurements": {"summary": "This method failed its check, against 20 barriers for holes by photoemission on MoS₂ and WS₂ of one or more layers. A change of insulator was 1.31 eV off (root mean square), where 0.5 was allowed and predicting no change gives 1.28. The values were 1.0 eV off, and the worst, one each of TiO₂ and ZnO, 2.5 eV. Three changes of channel on silica were 0.95 eV off, against 0.57. Six conduction edges by internal photoemission were from 0.4 eV too low to 1.4 eV too high. These figures are from before hydrogen was tethered to the anions in the melt. The channel's gap, which the barrier for electrons subtracts, is unchecked, as are the density, the permittivity and the bonds.", "properties": {}}, "caveats": ["The barriers rest on the dipoles of the film's faces, which the potential and the assumed amount of hydrogen set, and the standard errors leave that out. The potential feels no long-range field, and nothing keeps a film unpolarised. So a stack's barriers are for the film's middle, between faces whose own can differ by 2 eV. An insulator that is grown on a sheet may meet it quite differently, and its screening of the sheet's gap isn't included.", "A stack has a gap if r²SCAN gives it over 0.3 eV at its one k-point. The others are averaged in, and the mean is unsound if they are the majority.", "By our own rule, a cell is partly crystallised if its cations' strongest Bragg peak is over half a perfect crystal's. Glassy ones have 0.15 to 0.4 of it, and some lie between.", "The hybrid's gaps of these glasses can miss those of real films by about 2 eV either way. Silica's is 9.9 eV against a measured 8.9 (Afanas'ev and Stesmans, 2000).", "The quick quench leaves defects in some films, such as molecules of water, or silicon with under four anions."], "this_stack": {"electron_barrier_ev": 0.616, "hole_barrier_ev": 4.146, "r2scan_gap_at_one_k_point_ev": 1.825}, "mean_of_all_stacks": {"electron_barrier_ev": 0.016, "hole_barrier_ev": 4.746, "percent_with_a_gap": 100.0}, "partly_crystallised": false, "strongest_bragg_peak_of_the_cations": 0.218, "closest_pair_across_without_hydrogen": {"atoms": "Se–O", "angstrom": 3.2}, "hydrogens_on_no_anion": 0, "quench_ps": 15.3, "structure_from_learned_potential": {"lattice_angstrom": [[11.424, 0.0, 0.0], [-5.712, 9.894, 0.0], [0.0, 0.0, 27.715]], "sites_fractional": [["W", 0.1609, 0.6678, 0.0482], ["Se", 0.8283, 0.3353, 0.9885], ["Se", 0.8278, 0.3348, 0.108], ["W", 0.3262, 0.0, 0.0481], ["Se", 0.9945, 0.6683, 0.9881], ["Se", 0.9944, 0.6682, 0.1083], ["W", 0.1604, 0.1679, 0.0476], ["Se", 0.8276, 0.8346, 0.9882], ["Se", 0.8272, 0.8341, 0.1086], ["W", 0.3273, 0.5021, 0.0475], ["Se", 0.9932, 0.1673, 0.9881], ["Se", 0.9943, 0.1679, 0.1079], ["W", 0.4945, 0.8341, 0.0484], ["Se", 0.1606, 0.5016, 0.9877], ["Se", 0.1614, 0.5015, 0.1082], ["W", 0.4939, 0.3355, 0.0478], ["Se", 0.1603, 0.0006, 0.9879], ["Se", 0.161, 0.0022, 0.108], ["W", 0.6609, 0.6679, 0.0482], ["Se", 0.3274, 0.3347, 0.9875], ["Se", 0.327, 0.3357, 0.1069], ["W", 0.8268, 0.0003, 0.0485], ["Se", 0.4951, 0.6687, 0.9878], ["Se", 0.4936, 0.6669, 0.1083], ["W", 0.6617, 0.1676, 0.0482], ["Se", 0.328, 0.8342, 0.9881], ["Se", 0.3275, 0.8346, 0.1083], ["W", 0.8279, 0.5019, 0.0482], ["Se", 0.4936, 0.1674, 0.9886], ["Se", 0.494, 0.1678, 0.107], ["W", 0.9939, 0.8345, 0.0483], ["Se", 0.6613, 0.5016, 0.9879], ["Se", 0.6602, 0.5006, 0.1081], ["W", 0.9949, 0.3353, 0.0482], ["Se", 0.661, 0.0002, 0.9886], ["Se", 0.6607, 0.0015, 0.1086], ["O", 0.3526, 0.4609, 0.68], ["Ge", 0.243, 0.628, 0.2971], ["O", 0.3496, 0.5923, 0.42], ["O", 0.6653, 0.821, 0.7841], ["Ge", 0.4423, 0.1954, 0.6549], ["O", 0.2028, 0.5752, 0.6363], ["Ge", 0.2365, 0.741, 0.641], ["O", 0.008, 0.8943, 0.6779], ["O", 0.8135, 0.6134, 0.6622], ["Ge", 0.4544, 0.5697, 0.7249], ["O", 0.7091, 0.4499, 0.2422], ["O", 0.9514, 0.416, 0.3659], ["O", 0.3538, 0.3584, 0.4621], ["O", 0.872, 0.7088, 0.4966], ["Ge", 0.2997, 0.8392, 0.5337], ["Ge", 0.494, 0.7242, 0.5432], ["Ge", 0.779, 0.3074, 0.3571], ["O", 0.4655, 0.6659, 0.6029], ["O", 0.0542, 0.6923, 0.7325], ["Ge", 0.9788, 0.7283, 0.6831], ["O", 0.0346, 0.1836, 0.8277], ["Ge", 0.4807, 0.9445, 0.2929], ["Zr", 0.5217, 0.2364, 0.2398], ["Ge", 0.339, 0.4999, 0.4717], ["O", 0.3419, 0.807, 0.691], ["O", 0.9836, 0.9885, 0.3468], ["O", 0.8068, 0.158, 0.6351], ["O", 0.8381, 0.8064, 0.4079], ["Ge", 0.6354, 0.0131, 0.3972], ["O", 0.4799, 0.1592, 0.5978], ["Ge", 0.7278, 0.8091, 0.7275], ["O", 0.5684, 0.9832, 0.7509], ["O", 0.4323, 0.2152, 0.3879], ["Ge", 0.0629, 0.331, 0.2535], ["Ge", 0.539, 0.5392, 0.8298], ["Ge", 0.3502, 0.6639, 0.8164], ["Ge", 0.7425, 0.1609, 0.2459], ["Ge", 0.7384, 0.4371, 0.6544], ["O", 0.8123, 0.9028, 0.2679], ["O", 0.1665, 0.6748, 0.3418], ["O", 0.3593, 0.6284, 0.7557], ["O", 0.9064, 0.2384, 0.2224], ["O", 0.2942, 0.934, 0.7651], ["O", 0.9092, 0.5876, 0.3032], ["O", 0.363, 0.7376, 0.5148], ["Ge", 0.1144, 0.349, 0.5488], ["O", 0.8513, 0.1919, 0.7395], ["O", 0.7985, 0.9529, 0.6936], ["O", 0.743, 0.0576, 0.8356], ["O", 0.8302, 0.7424, 0.7489], ["Ge", 0.0296, 0.8291, 0.5148], ["O", 0.1322, 0.7581, 0.5132], ["Zr", 0.94, 0.0144, 0.4249], ["O", 0.3297, 0.8558, 0.5956], ["O", 0.5806, 0.963, 0.4566], ["O", 0.6365, 0.9893, 0.262], ["O", 0.6774, 0.5313, 0.4394], ["O", 0.4863, 0.5963, 0.5071], ["O", 0.7169, 0.1541, 0.5389], ["Ge", 0.1247, 0.0847, 0.5346], ["O", 0.3649, 0.7819, 0.2713], ["Ge", 0.9946, 0.586, 0.3554], ["O", 0.1713, 0.3029, 0.2158], ["Ge", 0.4065, 0.3021, 0.3424], ["Ge", 0.8349, 0.6665, 0.4349], ["O", 0.4105, 0.2268, 0.7671], ["Zr", 0.5149, 0.354, 0.4414], ["O", 0.7328, 0.2462, 0.2976], ["O", 0.4062, 0.5647, 0.8494], ["O", 0.5923, 0.6946, 0.6932], ["O", 0.5457, 0.273, 0.4994], ["O", 0.9482, 0.6619, 0.8252], ["O", 0.5247, 0.5087, 0.7672], ["O", 0.2044, 0.0581, 0.8435], ["Ge", 0.4354, 0.5953, 0.3673], ["O", 0.7052, 0.641, 0.3171], ["Ge", 0.698, 0.0156, 0.505], ["Ge", 0.6097, 0.9306, 0.8038], ["Ge", 0.5498, 0.2876, 0.8072], ["Ge", 0.065, 0.0537, 0.8144], ["O", 0.3767, 0.0012, 0.5101], ["O", 0.4939, 0.1059, 0.6914], ["O", 0.6436, 0.8782, 0.5447], ["Ge", 0.8504, 0.7375, 0.8126], ["Ge", 0.8766, 0.1264, 0.6853], ["Ge", 0.0482, 0.6193, 0.7886], ["O", 0.7069, 0.1905, 0.4024], ["O", 0.9811, 0.4452, 0.7818], ["O", 0.3197, 0.5399, 0.3192], ["O", 0.6517, 0.1975, 0.204], ["O", 0.9827, 0.3702, 0.5687], ["O", 0.7731, 0.9943, 0.3797], ["Ge", 0.7262, 0.5067, 0.3052], ["O", 0.18, 0.4479, 0.4974], ["O", 0.7583, 0.3736, 0.5994], ["Zr", 0.7688, 0.8323, 0.3342], ["O", 0.4746, 0.1244, 0.8353], ["O", 0.4626, 0.4565, 0.3739], ["O", 0.4334, 0.0604, 0.2738], ["O", 0.5711, 0.7527, 0.3559], ["O", 0.0564, 0.9295, 0.5666], ["O", 0.1326, 0.0632, 0.7558], ["O", 0.8461, 0.0457, 0.4773], ["Ge", 0.3227, 0.5254, 0.627], ["O", 0.3852, 0.2406, 0.199], ["O", 0.0458, 0.1669, 0.6762], ["O", 0.0717, 0.9841, 0.478], ["O", 0.5367, 0.3924, 0.8508], ["O", 0.1937, 0.6566, 0.823], ["O", 0.4618, 0.8292, 0.8368], ["Ge", 0.8158, 0.2603, 0.5862], ["Ge", 0.4308, 0.1567, 0.5386], ["O", 0.8302, 0.3952, 0.6941], ["O", 0.9257, 0.9035, 0.8329], ["Ge", 0.8351, 0.334, 0.7504], ["O", 0.0205, 0.2468, 0.3084], ["O", 0.5221, 0.3585, 0.2945], ["Ge", 0.0892, 0.1646, 0.3413], ["O", 0.086, 0.1962, 0.4029], ["O", 0.9671, 0.6527, 0.4083], ["O", 0.6545, 0.1599, 0.899], ["Ge", 0.4205, 0.9557, 0.7232], ["O", 0.5022, 0.9561, 0.3556], ["O", 0.5636, 0.3672, 0.6661], ["O", 0.0784, 0.7244, 0.6359], ["O", 0.7065, 0.4118, 0.3594], ["O", 0.2474, 0.3877, 0.5887], ["O", 0.2944, 0.1872, 0.5432], ["O", 0.7033, 0.6594, 0.8476], ["O", 0.7108, 0.3353, 0.7877], ["O", 0.2484, 0.2205, 0.315], ["Ge", 0.3217, 0.0716, 0.8002], ["O", 0.1237, 0.5058, 0.2563], ["Ge", 0.1141, 0.0643, 0.6924], ["O", 0.2697, 0.1366, 0.6625], ["O", 0.0413, 0.1734, 0.5416], ["H", 0.7972, 0.4717, 0.2303], ["H", 0.7406, 0.8933, 0.2472], ["H", 0.114, 0.2224, 0.1973], ["H", 0.325, 0.272, 0.2101], ["H", 0.7034, 0.2558, 0.9049], ["H", 0.5721, 0.1401, 0.8809], ["H", 0.9369, 0.1479, 0.8284], ["H", 0.7144, 0.101, 0.8605]]}, "structure_after_r2scan": {"lattice_angstrom": [[11.424, 0.0, 0.0], [-5.712, 9.894, 0.0], [0.0, 0.0, 27.715]], "sites_fractional": [["W", 0.1928, 0.7252, 0.0405], ["Se", 0.8601, 0.3924, 0.9808], ["Se", 0.8598, 0.3922, 0.1011], ["W", 0.3583, 0.058, 0.041], ["Se", 0.0258, 0.7251, 0.9801], ["Se", 0.0261, 0.7258, 0.1007], ["W", 0.1937, 0.2255, 0.0403], ["Se", 0.8592, 0.8919, 0.9797], ["Se", 0.859, 0.8916, 0.1005], ["W", 0.3595, 0.5589, 0.0401], ["Se", 0.0263, 0.2254, 0.9803], ["Se", 0.0262, 0.225, 0.1002], ["W", 0.5265, 0.8925, 0.0404], ["Se", 0.1929, 0.5592, 0.9799], ["Se", 0.1935, 0.5589, 0.1008], ["W", 0.5259, 0.3927, 0.0408], ["Se", 0.1929, 0.0587, 0.98], ["Se", 0.1918, 0.0584, 0.1009], ["W", 0.693, 0.7253, 0.0401], ["Se", 0.36, 0.3923, 0.9799], ["Se", 0.3593, 0.3929, 0.1008], ["W", 0.8587, 0.0578, 0.0403], ["Se", 0.5265, 0.726, 0.9799], ["Se", 0.5265, 0.7254, 0.1005], ["W", 0.6934, 0.225, 0.0409], ["Se", 0.3593, 0.8923, 0.9803], ["Se", 0.3595, 0.8916, 0.1009], ["W", 0.8594, 0.5588, 0.0406], ["Se", 0.525, 0.2251, 0.9815], ["Se", 0.5267, 0.2255, 0.1007], ["W", 0.0259, 0.8923, 0.0402], ["Se", 0.6926, 0.5579, 0.9801], ["Se", 0.693, 0.5593, 0.1009], ["W", 0.0269, 0.393, 0.0405], ["Se", 0.6929, 0.0592, 0.9801], ["Se", 0.6931, 0.0581, 0.101], ["O", 0.348, 0.4505, 0.6828], ["Ge", 0.2304, 0.6104, 0.3001], ["O", 0.3497, 0.5732, 0.4235], ["O", 0.6715, 0.8271, 0.7913], ["Ge", 0.4363, 0.1794, 0.657], ["O", 0.1926, 0.5577, 0.638], ["Ge", 0.2256, 0.7232, 0.6431], ["O", 0.0033, 0.8799, 0.6801], ["O", 0.8039, 0.5979, 0.6656], ["Ge", 0.4443, 0.5592, 0.7287], ["O", 0.6979, 0.431, 0.2438], ["O", 0.9358, 0.395, 0.3739], ["O", 0.3572, 0.339, 0.4629], ["O", 0.8638, 0.6932, 0.4985], ["Ge", 0.2921, 0.8233, 0.5357], ["Ge", 0.4862, 0.7068, 0.5462], ["Ge", 0.7655, 0.2876, 0.3607], ["O", 0.4578, 0.6531, 0.6064], ["O", 0.0444, 0.6801, 0.7365], ["Ge", 0.9694, 0.7129, 0.6863], ["O", 0.0236, 0.1635, 0.8302], ["Ge", 0.4687, 0.9291, 0.2962], ["Zr", 0.5099, 0.2192, 0.2383], ["Ge", 0.3384, 0.4772, 0.4742], ["O", 0.3342, 0.7888, 0.6922], ["O", 0.9691, 0.9704, 0.3479], ["O", 0.8043, 0.1437, 0.6361], ["O", 0.828, 0.7921, 0.4099], ["Ge", 0.6212, 0.9921, 0.3997], ["O", 0.4734, 0.1477, 0.5991], ["Ge", 0.7191, 0.8032, 0.7337], ["O", 0.5563, 0.9605, 0.7531], ["O", 0.4163, 0.1893, 0.3876], ["Ge", 0.0523, 0.3154, 0.2543], ["Ge", 0.526, 0.5168, 0.8328], ["Ge", 0.3382, 0.6455, 0.8208], ["Ge", 0.7313, 0.1431, 0.2491], ["Ge", 0.7341, 0.4229, 0.6558], ["O", 0.8019, 0.8802, 0.2688], ["O", 0.154, 0.654, 0.3461], ["O", 0.346, 0.6132, 0.7597], ["O", 0.8943, 0.2199, 0.2248], ["O", 0.2819, 0.9184, 0.7641], ["O", 0.8927, 0.5551, 0.3072], ["O", 0.3542, 0.7193, 0.5185], ["Ge", 0.1087, 0.3299, 0.5512], ["O", 0.8426, 0.1773, 0.7407], ["O", 0.7971, 0.9408, 0.6965], ["O", 0.7203, 0.0525, 0.8431], ["O", 0.8198, 0.7319, 0.7528], ["Ge", 0.0232, 0.8121, 0.5154], ["O", 0.1268, 0.7425, 0.5129], ["Zr", 0.9301, 0.9993, 0.426], ["O", 0.316, 0.8402, 0.5979], ["O", 0.5713, 0.9426, 0.4597], ["O", 0.6281, 0.9737, 0.2689], ["O", 0.6637, 0.52, 0.4417], ["O", 0.4786, 0.5757, 0.5121], ["O", 0.7072, 0.1357, 0.5418], ["Ge", 0.118, 0.0665, 0.5366], ["O", 0.3512, 0.766, 0.2751], ["Ge", 0.9822, 0.5639, 0.3594], ["O", 0.1646, 0.2962, 0.216], ["Ge", 0.3928, 0.2776, 0.3421], ["Ge", 0.8231, 0.6515, 0.4367], ["O", 0.4062, 0.2136, 0.7698], ["Zr", 0.5152, 0.3326, 0.4388], ["O", 0.7295, 0.235, 0.3005], ["O", 0.3929, 0.5429, 0.8523], ["O", 0.581, 0.6923, 0.6995], ["O", 0.5415, 0.255, 0.4992], ["O", 0.9311, 0.6374, 0.8281], ["O", 0.5155, 0.4971, 0.7698], ["O", 0.2028, 0.0457, 0.8454], ["Ge", 0.4264, 0.574, 0.3688], ["O", 0.6999, 0.6223, 0.3202], ["Ge", 0.6907, 0.9987, 0.5073], ["Ge", 0.596, 0.9216, 0.8096], ["Ge", 0.5484, 0.2669, 0.8099], ["Ge", 0.0585, 0.0355, 0.8186], ["O", 0.3714, 0.9856, 0.5126], ["O", 0.487, 0.087, 0.6922], ["O", 0.6365, 0.8607, 0.5467], ["Ge", 0.8391, 0.7197, 0.8163], ["Ge", 0.8724, 0.1134, 0.6872], ["Ge", 0.0377, 0.6031, 0.7921], ["O", 0.6883, 0.1687, 0.4055], ["O", 0.975, 0.4307, 0.7824], ["O", 0.3071, 0.5215, 0.3219], ["O", 0.6394, 0.1752, 0.2063], ["O", 0.9765, 0.3538, 0.5686], ["O", 0.7615, 0.9779, 0.3819], ["Ge", 0.7104, 0.4814, 0.3076], ["O", 0.1772, 0.4214, 0.4987], ["O", 0.7537, 0.3601, 0.6002], ["Zr", 0.7571, 0.8133, 0.3349], ["O", 0.4711, 0.0967, 0.8322], ["O", 0.4515, 0.4334, 0.3732], ["O", 0.4259, 0.0482, 0.277], ["O", 0.5603, 0.7327, 0.3572], ["O", 0.0547, 0.9111, 0.568], ["O", 0.1234, 0.0453, 0.7591], ["O", 0.8406, 0.0338, 0.4798], ["Ge", 0.3152, 0.5112, 0.6296], ["O", 0.3758, 0.2263, 0.198], ["O", 0.0423, 0.1543, 0.6798], ["O", 0.0631, 0.968, 0.4797], ["O", 0.53, 0.372, 0.8524], ["O", 0.1821, 0.6401, 0.8268], ["O", 0.4496, 0.8099, 0.841], ["Ge", 0.8105, 0.246, 0.5875], ["Ge", 0.4258, 0.1433, 0.5394], ["O", 0.8353, 0.3842, 0.6923], ["O", 0.9234, 0.884, 0.8385], ["Ge", 0.8311, 0.3229, 0.7496], ["O", 0.0158, 0.2339, 0.3099], ["O", 0.5124, 0.338, 0.2955], ["Ge", 0.0787, 0.1452, 0.3415], ["O", 0.0797, 0.1777, 0.4034], ["O", 0.9554, 0.6383, 0.4105], ["O", 0.6852, 0.2494, 0.8809], ["Ge", 0.4113, 0.9373, 0.7245], ["O", 0.4855, 0.9328, 0.3594], ["O", 0.5598, 0.3501, 0.6685], ["O", 0.0658, 0.7028, 0.6392], ["O", 0.6878, 0.3883, 0.3639], ["O", 0.2402, 0.3715, 0.5922], ["O", 0.2879, 0.1719, 0.5437], ["O", 0.6895, 0.6419, 0.8498], ["O", 0.7011, 0.3308, 0.78], ["O", 0.2356, 0.1958, 0.3143], ["Ge", 0.3161, 0.0557, 0.801], ["O", 0.1073, 0.4893, 0.2606], ["Ge", 0.1081, 0.0492, 0.6957], ["O", 0.264, 0.1226, 0.6655], ["O", 0.0339, 0.1532, 0.547], ["H", 0.7859, 0.4564, 0.2306], ["H", 0.7391, 0.8566, 0.2425], ["H", 0.1184, 0.2603, 0.1853], ["H", 0.3059, 0.2471, 0.2068], ["H", 0.7368, 0.336, 0.8973], ["H", 0.5919, 0.2139, 0.8923], ["H", 0.9264, 0.1278, 0.834], ["H", 0.6978, 0.1183, 0.8573]]}, "definitions": "The barrier for holes is the channel's valence edge less the insulator's, and that for electrons is the insulator's conduction edge less the channel's. By our own rule, the glass's valence edge passes over one filled level for every 20 anions, which in oxides usually puts it 0.2 to 0.7 eV under the highest, and with nitrogen can put it further. Its conduction edge passes over up to as many empty levels that are spread over fewer than ten atoms.", "run_times": ["r²SCAN and HSE06 on the channel in our DFT code, 2 runs (3 to 12 atoms): 24 to 45 s each on 16 vCPUs (AMD EPYC, Intel Xeon).", "melt, quench and vibrations of the glass with PET-MAD, 6 runs (114 atoms): 2,086 to 2,244 s each on 4 vCPUs (AMD EPYC).", "r²SCAN relaxation of the glass in our DFT code, 6 runs (114 atoms): 181 to 609 s each on 16 vCPUs (AMD EPYC, Intel Xeon).", "levels of the glass in our DFT code, once with HSE06 and twice with dielectric-dependent PBE0, 6 runs (114 atoms): 412 to 1,887 s each on 16 vCPUs (AMD EPYC, Intel Xeon).", "melt and quench of the film with PET-MAD, 16 runs (144 atoms): 1,118 to 3,330 s each on 4 vCPUs (AMD EPYC, Intel Xeon).", "relaxation of the sheet on the film with PET-MAD and D3, 16 runs (180 atoms): 287 to 1,591 s each on 4 vCPUs (AMD EPYC, Intel Xeon).", "r²SCAN+rVV10 relaxation of the stack in our DFT code, 16 runs (180 atoms): 99 to 253 s each on 16 vCPUs (AMD EPYC, Intel Xeon)."]}